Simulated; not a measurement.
{"title": "H* + H* → H₂(g), at the two atoms of one dimer (Si–H and Si–H) on Ge(001)-2×1, with its top layer of Si", "sort": "recombinative desorption", "process": "epitaxy on Ge from the vapour, or its doping, pretreatment or contamination", "equation": "H* + H* → H₂(g)", "surface": "Ge(001)-2×1, with its top layer of Si: rows of dimers, eight to a cell. It is clean but for the reacting site. The site is the two atoms of one dimer (Si and Si), which each bear H. In the equation, * marks a group on the surface.", "series": [{"series": "recombinative desorption, as the top layers change (reaction: H* + H* → H₂(g); crystal: Ge; face: (001)-2×1; cover of the other sites: none; site: the two atoms of one dimer)", "what_changes": "the top layers", "here": "with its top layer of Si, at the two atoms of one dimer (Si–H and Si–H)"}, {"series": "recombinative desorption, as the reaction changes (crystal: Ge; face: (001)-2×1; cover of the other sites: none; site: the two atoms of one dimer; top layers: with its top layer of Si)", "what_changes": "the reaction", "here": "H* + H* → H₂(g), at the two atoms of one dimer (Si–H and Si–H)"}, {"series": "recombinative desorption, as the cover of the other sites changes (reaction: H* + H* → H₂(g); crystal: Ge; face: (001)-2×1; top layers: with its top layer of Si; at the two atoms of one dimer (Si–H and Si–H))", "what_changes": "the cover of the other sites", "here": "none"}, {"series": "recombinative desorption, as the site changes (reaction: H* + H* → H₂(g); crystal: Ge; face: (001)-2×1; cover of the other sites: none; top layers: with its top layer of Si)", "what_changes": "the site", "here": "at the two atoms of one dimer (Si–H and Si–H)"}], "method": {"slab": "The slab has 7 atomic layers, and was built at the bulk's r²SCAN+rVV10 lattice constants. Its lowest two layers are held, as is the underside's ending of H. The top's reconstruction and cover were chosen, and weren't tested against others. For this record DFT relaxed all but the 64 held atoms of the slab's 146 (Ge₉₆Si₁₆H₃₄), in a periodic cell of 16.00 by 16.00 Å at 90° (2.56 nm²) that is 25 Å high.", "dft": "Plane-wave PAW DFT in our DFT code, with a cutoff of 510 eV (around which the plane waves fade out), the single k-point (0.25, 0.25), Gaussian smearing of 0.02 eV and a dipole correction. Each gas is one molecule in a box, at the same cutoff. Structures were converged on r²SCAN+rVV10's own forces, to 0.03 eV/Å unless a doubt says otherwise, by our optimiser, in which a learned potential only chooses the next point. Each energy is then a single point with a search for lower electronic states, magnetic ones included. The values in HSE06-D3(BJ), rev-vdW-DF2 and RPBE are such single points on r²SCAN+rVV10's structures, and not those methods' own minima or saddles. RPBE has no dispersion term, so can put a state that dispersion binds, as it does a large adsorbed molecule, far too high.", "search": "Paths were searched with the potential PET-MAD (PET-MAD-S 1.6, learned from r²SCAN without spin), with D3(BJ) added. From 3 choices of reacting atoms it relaxed 95 poses with the bonds half made, tried to climb from 3 of them to saddles, and drove the bonds from 10 other starts, and found 13 paths, repeats included. 3 of the lowest paths were then tried in DFT. The record gives one that runs downhill from the gas if there is one, and otherwise the lowest, preferring those without side reactions. Each saddle has a negative curvature in DFT, and was followed down on both sides. A lower path, or another reaction altogether, may exist.", "zero_point_terms": "They are harmonic, from the vibrations of 8 atoms at and around the reacting bonds, with all the others held. Each is for r²SCAN+rVV10's own states, and needn't suit a method whose value is between others."}, "known_errors": ["This sort of step missed our check against measurements. Against 6 measured barriers to the desorption of H₂ from Si, Ge and diamond, and of HCl and HBr from Ge, with zero-point terms added and the lowest of our mechanisms for each, r²SCAN+rVV10 was off by 0.33 eV on average (15% of their mean size), and too high in 4. On the same structures the error was 0.34 eV (15%) in HSE06-D3(BJ), 0.43 eV (19%) in rev-vdW-DF2, 0.49 eV (21%) in RPBE. Of 8 differences over 0.3 eV between those cases, r²SCAN+rVV10 had the right sign in 8, and was off by 0.63 eV (39%) on average. Most of the references rest on desorption peaks with an assumed prefactor, and are uncertain by about 15%. The largest misses, on diamond, are each for one mechanism. ", "In 94 random steps of this kind, a second search with two to four times the tries found a path more than 0.1 eV lower, or one with no barrier, in 6, where barriers averaged 1.0 eV. Six slower ones hadn't ended, and neither search can find a mechanism that wasn't among its routes.", "On our structures, mostly of non-metals, VASP's single points repeated 133 of r²SCAN+rVV10's barriers to 0.008 eV on average (1% of their mean size), and 159 reaction energies to 0.012 eV (1%). A finer k-mesh moved such values by under 0.01 eV on average (under 1%), and by 0.17 eV at most.", "Energies are electronic ones, extrapolated to no smearing, with no zero-point, thermal or entropy terms and no spin–orbit coupling. They hold for this slab and coverage, and the slab's size wasn't varied for this case."], "reacting_bonds": {"site_and_mechanism": "the two groups join and leave", "bonds_to_form": ["H145–H146"], "bonds_to_break": ["Si11–H145", "Si12–H146"]}, "outcome": "One saddle was found on the path.", "values": [{"quantity": "barrier", "definition": "The energy of the saddle less that of the surface before the step.", "eV": {"r²SCAN+rVV10": 2.48, "HSE06-D3(BJ)": 2.44, "rev-vdW-DF2": 2.27, "RPBE": 2.28}, "agreement": "The slab's 3 methods with dispersion span 0.21 eV, or 8% of r²SCAN+rVV10's value.", "zero_point_term_to_add_eV": {"r²SCAN+rVV10": -0.11}}, {"quantity": "reverse barrier", "definition": "The energy of the saddle less that of the path's end.", "eV": {"r²SCAN+rVV10": 0.41, "HSE06-D3(BJ)": 0.47, "rev-vdW-DF2": 0.56, "RPBE": 0.63}, "agreement": "The slab's 3 methods with dispersion span 0.15 eV, or 37% of r²SCAN+rVV10's value.", "zero_point_term_to_add_eV": {"r²SCAN+rVV10": 0.0}}, {"quantity": "reaction energy", "definition": "The energy of the products apart less that of the surface before the step. It's negative where the step releases energy. The surface after is the lowest of 3 relaxed forms.", "eV": {"r²SCAN+rVV10": 2.12, "HSE06-D3(BJ)": 2.05, "rev-vdW-DF2": 1.76, "RPBE": 1.64}, "agreement": "The slab's 3 methods with dispersion agree on the sign, and span 0.36 eV, or 17% of r²SCAN+rVV10's value. RPBE, without dispersion, has the same sign as r²SCAN+rVV10.", "zero_point_term_to_add_eV": {"r²SCAN+rVV10": -0.16}}, {"quantity": "reaction energy before anything leaves", "definition": "The energy of the path's end less that of the surface before the step.", "eV": {"r²SCAN+rVV10": 2.07, "HSE06-D3(BJ)": 1.97, "rev-vdW-DF2": 1.71, "RPBE": 1.65}, "agreement": "The slab's 3 methods with dispersion agree on the sign, and span 0.36 eV, or 17% of r²SCAN+rVV10's value. RPBE, without dispersion, has the same sign as r²SCAN+rVV10.", "zero_point_term_to_add_eV": {"r²SCAN+rVV10": -0.11}}, {"quantity": "desorption energy of what leaves", "definition": "The energy of the products apart less that of the path's end. It includes the surface's relaxation afterwards, and no barrier to it was searched for.", "eV": {"r²SCAN+rVV10": 0.05, "HSE06-D3(BJ)": 0.08, "rev-vdW-DF2": 0.05, "RPBE": -0.01}, "agreement": "The slab's 3 methods with dispersion agree on the sign, and span 0.03 eV.", "zero_point_term_to_add_eV": {"r²SCAN+rVV10": -0.05}}], "rate_constants": {"about": "log₁₀ of rates in s⁻¹ over one saddle at one site, by harmonic transition-state theory. Each takes its method's energies, and r²SCAN+rVV10's quantum vibrations of the atoms that the zero-point terms cover, with those under 50 cm⁻¹ raised to that. The spread is that of the methods with dispersion. It isn't the whole error, since tunnelling, other paths, anharmonic motion and the other atoms' entropy are left out. None is given where a barrier is too low for the theory, or from a molecule that the method binds by under 3kT. They haven't been checked against measurements, and aren't rates of growth or etching.", "tables": [{"of": "From the surface before the step over the saddle.", "rates": [{"celsius": 300, "log10_per_second": {"r²SCAN+rVV10": -7.6, "HSE06-D3(BJ)": -7.3, "rev-vdW-DF2": -5.7, "RPBE": -5.9}, "spread_in_decades": 1.9}, {"celsius": 400, "log10_per_second": {"r²SCAN+rVV10": -4.5, "HSE06-D3(BJ)": -4.2, "rev-vdW-DF2": -2.9, "RPBE": -3.0}, "spread_in_decades": 1.6}, {"celsius": 500, "log10_per_second": {"r²SCAN+rVV10": -2.1, "HSE06-D3(BJ)": -1.9, "rev-vdW-DF2": -0.7, "RPBE": -0.8}, "spread_in_decades": 1.4}]}]}, "states": {"about": "All of these are r²SCAN+rVV10's, unless a key names another method. An atom's number is its place in the cell, and a bonded neighbour is any atom within about 1.3 times the sum of the covalent radii, which at a saddle can be a mere contact. Energies count from the surface before the step, with any arriving gas far away. An imaginary wavenumber is from DFT's curvature along a direction that the optimiser's model gave, so its size is a lower limit. Stiff vibrations are the harmonic ones above 1300 cm⁻¹, of the atoms around the reacting bonds alone. Bader's charges are left out where their basins were doubtful, and on a slab with covalent bonds between like atoms, where their signs can mislead. Löwdin's are on another scale, and are too positive by the electrons that their orbitals miss, as their mean shows. A slab's gap and edges are those of the whole thin slab at its k-points, surface states and underside included, so they aren't the material's own. Those points omit Γ, so they can overstate even the slab's gap, and serve only to compare states. Where a molecule has no bound empty level, its LUMO is a state of its box. The dipole is the whole cell's, and is positive where its positive end is on top.", "in_order": [{"state": "the surface before the step", "is": "a minimum", "energy_eV": 0.0, "lengths_Å": {"H145–H146": 3.41, "Si11–H145": 1.49, "Si12–H146": 1.49}, "stiff_vibrations_per_cm": [2162, 2171], "bonded_neighbours_Å": {"Si11": "H145 1.49, Si12 2.40, Ge23 2.43, Ge27 2.43", "Si12": "H146 1.49, Si11 2.40, Ge28 2.42, Ge24 2.42", "H145": "Si11 1.49", "H146": "Si12 1.49"}, "loewdin_charges_e": {"Si11": 0.19, "Si12": 0.23, "H145": -0.04, "H146": -0.04, "mean of all atoms": 0.03}, "gap_eV": {"r²SCAN+rVV10": 0.5, "HSE06-D3(BJ)": 0.85}, "band_edges_from_the_vacuum_eV": {"r²SCAN+rVV10": {"highest_filled": -5.17, "lowest_empty": -4.67}, "HSE06-D3(BJ)": {"highest_filled": -5.31, "lowest_empty": -4.46}}, "dipole_e_Å": -0.37}, {"state": "the path's start", "is": "a minimum", "energy_eV": 0.0, "lengths_Å": {"H145–H146": 3.42, "Si11–H145": 1.49, "Si12–H146": 1.49}}, {"state": "the saddle", "is": "a saddle", "energy_eV": 2.48, "lengths_Å": {"H145–H146": 0.97, "Si11–H145": 1.67, "Si12–H146": 2.04}, "angles_deg": {"Si11–H145–H146": 79, "Si12–H146–H145": 148}, "imaginary_wavenumber_per_cm": 821, "stiff_vibrations_per_cm": [1362, 1855], "bonded_neighbours_Å": {"Si11": "H145 1.67, H146 1.76, Ge23 2.43, Ge27 2.43, Si12 2.45", "Si12": "Si11 2.45, Ge28 2.46, Ge24 2.46", "H145": "H146 0.97, Si11 1.67", "H146": "H145 0.97, Si11 1.76"}, "loewdin_charges_e": {"Si11": 0.26, "Si12": -0.12, "H145": 0.06, "H146": 0.14, "mean of all atoms": 0.03}, "gap_eV": {"r²SCAN+rVV10": 0.52, "HSE06-D3(BJ)": 0.86}, "dipole_e_Å": -0.36}, {"state": "the path's end", "is": "a minimum", "energy_eV": 2.07, "lengths_Å": {"H145–H146": 0.74, "Si11–H145": 3.25, "Si12–H146": 4.06}, "stiff_vibrations_per_cm": [4376], "bonded_neighbours_Å": {"Si11": "Si12 2.34, Ge27 2.40, Ge23 2.40", "Si12": "Si11 2.34, Ge28 2.46, Ge24 2.46", "H145": "H146 0.74", "H146": "H145 0.74"}, "loewdin_charges_e": {"Si11": 0.27, "Si12": -0.07, "H145": 0.04, "H146": 0.04, "mean of all atoms": 0.03}, "gap_eV": {"r²SCAN+rVV10": 0.48, "HSE06-D3(BJ)": 0.83}, "dipole_e_Å": -0.43}, {"state": "the surface after the step", "is": "a minimum", "bonded_neighbours_Å": {"Si11": "Si12 2.34, Ge23 2.45, Ge27 2.45", "Si12": "Si11 2.34, Ge24 2.40, Ge28 2.40"}, "loewdin_charges_e": {"Si11": -0.07, "Si12": 0.26, "mean of all atoms": 0.03}, "gap_eV": {"r²SCAN+rVV10": 0.48, "HSE06-D3(BJ)": 0.82}, "band_edges_from_the_vacuum_eV": {"r²SCAN+rVV10": {"highest_filled": -5.23, "lowest_empty": -4.75}, "HSE06-D3(BJ)": {"highest_filled": -5.36, "lowest_empty": -4.54}}, "dipole_e_Å": -0.45}, {"state": "the leaving gas", "is": "a molecule of H₂", "lengths_Å": {"H145–H146": 0.74}, "stiff_vibrations_per_cm": [4430], "bonded_neighbours_Å": {"H145": "H146 0.74", "H146": "H145 0.74"}, "loewdin_charges_e": {"H145": 0.04, "H146": 0.04, "mean of all atoms": 0.04}, "homo_lumo_gap_eV": {"r²SCAN+rVV10": 10.91, "HSE06-D3(BJ)": 11.49}}]}, "structures": {"about": "Positions in Å of the reacting groups and the atoms that hold them, with the vacuum along +z. The slab is periodic in its plane, so two bonded atoms may be printed a cell apart. The minima and saddles are r²SCAN+rVV10's.", "the path's start": "Si11 8.74 8.00 15.28; Si12 11.14 8.00 15.30; Ge23 8.14 5.96 14.12; Ge24 11.87 6.04 14.09; Ge27 8.14 10.04 14.12; Ge28 11.87 9.96 14.09; H145 8.27 8.00 16.70; H146 11.69 8.00 16.69", "the saddle": "Si11 8.90 8.00 14.98; Si12 11.28 8.00 15.57; Ge23 8.14 5.87 14.09; Ge24 11.86 6.09 14.13; Ge27 8.14 10.13 14.09; Ge28 11.86 9.91 14.13; H145 8.57 8.00 16.62; H146 9.54 8.00 16.63", "the path's end": "Si11 9.04 8.00 14.86; Si12 11.27 8.00 15.58; Ge23 8.13 5.90 14.13; Ge24 11.87 6.11 14.14; Ge27 8.13 10.10 14.13; Ge28 11.87 9.90 14.14; H145 7.19 7.97 17.53; H146 7.88 8.00 17.81"}, "run_times": ["relaxations with the learned potential PET-MAD and D3(BJ) (146 atoms): 49 s on 8 vCPUs (Intel Xeon).", "r²SCAN+rVV10 relaxation in our DFT code, with the learned potential PET-MAD choosing the steps, 5 runs (144 to 146 atoms): 100 to 938 s each on 16 vCPUs (AMD EPYC, AMD EPYC 9755, Intel Xeon).", "r²SCAN+rVV10 single point in our DFT code, with a search for lower electronic states, 9 runs (144 to 146 atoms): 302 to 1,624 s each on 16 vCPUs (AMD EPYC, AMD EPYC 9755, Intel Xeon, Intel Xeon 6975P-C).", "search for the step's paths with the learned potential PET-MAD and D3(BJ) (146 atoms): 735 s on 16 vCPUs (AMD EPYC).", "r²SCAN+rVV10 search for saddles and their ends in our DFT code, with the learned potential PET-MAD choosing the steps (146 atoms): 3,145 s on 16 vCPUs (AMD EPYC).", "r²SCAN+rVV10 relaxation of a molecule in our DFT code, with the learned potential PET-MAD choosing the steps (2 atoms): 33 s on 8 vCPUs (Intel Xeon).", "r²SCAN+rVV10 single point of a molecule in our DFT code, with a search for lower electronic states (2 atoms): 67 s on 8 vCPUs (Intel Xeon).", "rev-vdW-DF2 single point of a molecule in our DFT code, with a search for lower electronic states (2 atoms): 13 s on 8 vCPUs (Intel Xeon).", "RPBE single point of a molecule in our DFT code, with a search for lower electronic states (2 atoms): 8 s on 8 vCPUs (Intel Xeon).", "HSE06-D3(BJ) single point of a molecule in our DFT code, with a search for lower electronic states (2 atoms): 23 s on 8 vCPUs (AMD EPYC 9755).", "rev-vdW-DF2 single point in our DFT code, with a search for lower electronic states (146 atoms): 368 s on 16 vCPUs (AMD EPYC 9755).", "RPBE single point in our DFT code, with a search for lower electronic states (146 atoms): 274 s on 16 vCPUs (Intel Xeon).", "a run of our DFT code that needed more memory, 2 runs (144 to 146 atoms): 597 to 3,150 s each on 16 vCPUs (AMD EPYC, Intel Xeon).", "HSE06-D3(BJ) single point in our DFT code, with a search for lower electronic states (146 atoms): 1,707 s on 32 vCPUs (AMD EPYC 9755).", "rev-vdW-DF2 single points on 3 structures in our DFT code, with a search for lower electronic states (146 atoms): 413 s on 16 vCPUs (AMD EPYC).", "RPBE single points on 3 structures in our DFT code, with a search for lower electronic states (146 atoms): 709 s on 16 vCPUs (AMD EPYC).", "HSE06-D3(BJ) single points on 3 structures in our DFT code, with a search for lower electronic states (146 atoms): 5,079 s on 32 vCPUs (AMD EPYC 9755).", "r²SCAN+rVV10 force constants by finite differences in our DFT code, 4 runs (144 to 146 atoms): 1,014 to 4,237 s each on 16 vCPUs (AMD EPYC, Intel Xeon).", "r²SCAN+rVV10 force constants by finite differences in our DFT code (2 atoms): 33 s on 8 vCPUs (Intel Xeon)."]}